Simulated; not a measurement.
{"formula": "WMoSe4", "space_group": "Cmm2", "property": "electric field gradients and quadrupole couplings", "method": {"name": "r²SCAN+rVV10", "program": "dft", "known_error": "In our tests on 74 crystals, 83 quadrupole couplings of various elements lay typically 10% from the measured ones, and within 25% four times in five, though small ones can be far off."}, "notes": ["The gradients are for atoms at rest. Vzz is the tensor's principal value of largest size. A coupling is the size of eQVzz/h, for the isotope's tabulated quadrupole moment Q (Stone, IAEA, INDC(NDS)-0833, 2021). A site's number counts its element's sites in the structure's order.", "Spin–orbit coupling is left out, which can move the gradients at and beside W. In our tests it moved some heavy elements' by next to nothing, and Bi's in Bi₂Se₃ by over half.", "We haven't compared a gradient at W with measurement, so the known error doesn't cover it."], "caution": "The crystal's structure or ground state is in some doubt; see the notes after the results.", "structure": {"cell": {"a": 3.311, "b": 13.329, "c": 5.713}, "sites": [["W", "2a", 0, 0, 0], ["Mo", "2b", 0, 0.5, 0.4978], ["Se", "4e", 0, 0.1247, 0.3323], ["Se", "4e", 0, 0.3756, 0.8327]], "relaxed_in": "r²SCAN+rVV10", "starting_structure": "a calculated one from the Open Quantum Materials Database"}, "values": {"sites": {"W": {"Vzz_1e21_V_per_m2": -18.1, "asymmetry": 0.01}, "Mo": {"Vzz_1e21_V_per_m2": -6.64, "asymmetry": 0.18, "Vzz_axis": "along b", "isotope": "95Mo", "quadrupole_coupling_size_MHz": 3.53, "highest_NQR_line_MHz": 1.05}, "Se1": {"Vzz_1e21_V_per_m2": -9.61, "asymmetry": 0.21}, "Se2": {"Vzz_1e21_V_per_m2": -9.51, "asymmetry": 0.15}}}, "ground_state": {"method": "r²SCAN+rVV10", "program": "dft", "energy_above_hull_meV_per_atom": 6, "magnetic_order": "none"}, "notes_on_the_results": {"notes": ["By Löwdin's projections, Mo's d orbitals hold 5.26 electrons, and dxy + dx²−y² − (dxz + dyz)/2 − dz² is +0.02, with z along the axis of Vzz. These counts move charge from anions to cations, so they compare only between sites with like neighbours, and to about 0.03 electron. A positive imbalance makes Vzz more positive, but uneven p orbitals, which aren't counted, often outweigh it.", "The remaining notes are on the crystal's structure and ground state.", "Another structure of this formula, one from the Materials Project in space group P-6m2, lies 5 meV per atom below the crystal.", "At its size, the gap in r²SCAN+rVV10 is typically 20 to 40% too narrow, by our tests, and can be under half the real one."]}, "run_times": {"this_property": ["r²SCAN+rVV10 single point with electric field gradients (6 atoms, 360 k-points): 23 s on 4 vCPUs (AMD EPYC).", "r²SCAN+rVV10 single point (6 atoms, 360 k-points): 16 s on 4 vCPUs (AMD EPYC).", "Together these used 2.6 vCPU-minutes."]}}